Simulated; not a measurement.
{"material": "Cu(111) on Ta-ended TaN(10−11) (tungsten carbide structure)", "family": "metal films on conducting carbides and nitrides", "design": {"metal": "Cu(111)", "substrate": "theta-TaN(10-11):Ta"}, "interface": "Cu(111) on Ta-ended TaN(10−11) (tungsten carbide structure)", "metal_structure": "fcc", "model": "A clean film on a clean face, at 0 K. It is strained to a common cell with at least six of its atoms to a layer, and never to a smaller one or a multiple of that, even where the two lattices match, so it usually meets the face at many different sites. The work of adhesion is the work to part them, or twice the metal's surface energy if that is less. The contact angle follows from it by the Young–Dupré equation.", "method": "r²SCAN+rVV10 with PAW at 450 eV, in the DFT code. The learned potential PET-MAD searched for the face's reconstruction and the film's placing, and DFT relaxed the lowest that it found, with the ceramic's lower half held and the film's outer layers rigid. There is no dipole correction. Each material's crystal and surface energy, and an insulator's band edges, were calculated once beforehand, and aren't among this design's timed runs.", "check_against_measurements": {"summary": "The work of adhesion was compared with published wetting, mostly read at second hand (Samsonov 1980, Xiao 1996, Nicholas 1998, Frage 2002, and others). Nearly all is of liquid drops, whose works were divided by 0.78, the median ratio of the liquids' measured tensions to the calculated surface energies. Only six pairs on these crystals were scored, too few for a verdict. Changes between Ag, Cu, Co and Ni on TiN were 0.89 J/m² off, against 1.68 for predicting none. The one change of substrate was 2.7 J/m² off, against a single doubtful angle for Co on ZrN, so the least change is supported only for a change of metal. On TiN and TiC, Ag, Cu, Co and Sn came out 0.5 to 1.2 J/m² too high. Pairs that reacted in the laboratory or were disputed were left out, though some are allowed here, such as Co on TiC. The angle was not scored, and the height is unchecked. Those six are all on the rock salt structure. Two that were found later, Cu on Mo₂C and Ag on Ti₂SnC, were missed by 0.1 and 0.2 J/m². The second was calculated to wet fully, so its value is just twice silver's surface energy. The other structures are unchecked, as are films of Sb, Bi and compounds.", "properties": {"work of adhesion": {"bar": "missed, with an error in a change of 1.30 J/m² where at most 0.45 was allowed, on 4 independent changes where 8 were needed", "least_change_taken_as_resolved": "1.5 J/m²"}}}, "warnings": ["This face's ending names its highest atoms, or an ionic crystal's highest cation, which needn't make up its whole outer plane."], "work_of_adhesion_J_per_m2": 3.65, "work_to_part_J_per_m2": 3.65, "work_to_part_before_sides_relax_J_per_m2": 3.86, "work_to_part_by_PET_MAD_J_per_m2": 2.93, "given_back_as_sides_relax_J_per_m2": {"film": 0.12, "ceramic": 0.09}, "contact_angle_degrees": 14, "metal_surface_energy_J_per_m2": 1.85, "ceramic_surface_energy_mean_of_both_faces_J_per_m2": 3.71, "first_layer_above_highest_ceramic_atom_angstrom": 2.28, "first_layer_to_nearest_ceramic_atom": {"Cu–N": {"least_angstrom": 2.58, "mean_angstrom": 3.06, "film_atoms": 12, "film_atoms_near_the_least": 3, "near_means_within_angstrom": 0.35}, "Cu–Ta": {"least_angstrom": 2.55, "mean_angstrom": 2.72, "film_atoms": 12, "film_atoms_near_the_least": 8, "near_means_within_angstrom": 0.35}}, "in_the_top_angstrom_of_a_cell_of_the_bare_face": "1 Ta and 1 N", "area_angstrom2": 67.5, "film_principal_strains": [0.0163, 0.0077], "angle_as_laid_between_film_shortest_in_plane_bond_and_face_shortest_repeat_degrees": 30.2, "k_mesh": [3, 3, 1], "crystals": ["TaN is indexed in P-6m2, with a = 2.930 Å, c = 2.880 Å, as DFT relaxed it. It started from the Crystallography Open Database's entry 1538016, which PET-MAD relaxed first."], "structure_relaxed_by_PET_MAD": {"cell_angstrom": [[-7.172, 2.737, 0.0], [-3.134, -8.212, 0.0], [0.0, 0.0, 27.408]], "elements": ["N", "N", "N", "N", "N", "N", "Ta", "Ta", "Ta", "Ta", "Ta", "Ta", "N", "N", "N", "N", "N", "N", "Ta", "Ta", "Ta", "Ta", "Ta", "Ta", "N", "N", "N", "N", "N", "N", "Ta", "Ta", "Ta", "Ta", "Ta", "Ta", "N", "N", "N", "N", "N", "N", "Ta", "Ta", "Ta", "Ta", "Ta", "Ta", "N", "N", "N", "N", "N", "N", "Ta", "Ta", "Ta", "Ta", "Ta", "Ta", "Cu", "Cu", "Cu", "Cu", "Cu", "Cu", "Cu", "Cu", "Cu", "Cu", "Cu", "Cu", "Cu", "Cu", "Cu", "Cu", "Cu", "Cu", "Cu", "Cu", "Cu", "Cu", "Cu", "Cu", "Cu", "Cu", "Cu", "Cu", "Cu", "Cu", "Cu", "Cu", "Cu", "Cu", "Cu", "Cu", "Cu", "Cu", "Cu", "Cu", "Cu", "Cu", "Cu", "Cu", "Cu", "Cu", "Cu", "Cu"], "positions_angstrom": [[-4.193, -3.107, 5.5], [-8.302, -3.107, 5.5], [-3.148, -0.37, 5.5], [-7.257, -0.37, 5.5], [-5.238, -5.844, 5.5], [-6.212, 2.368, 5.5], [-1.956, -3.96, 5.764], [-6.065, -3.96, 5.764], [-0.912, -1.223, 5.764], [-5.02, -1.223, 5.764], [-3.001, -6.698, 5.764], [-3.975, 1.514, 5.764], [-3.032, -5.117, 7.324], [-7.14, -5.117, 7.324], [-1.988, -2.38, 7.324], [-6.096, -2.38, 7.324], [-0.943, 0.358, 7.324], [-5.051, 0.358, 7.324], [-4.048, -3.16, 7.636], [-8.156, -3.16, 7.636], [-3.003, -0.423, 7.636], [-7.112, -0.423, 7.636], [-5.093, -5.898, 7.636], [-6.067, 2.314, 7.636], [-5.047, -4.346, 9.235], [-9.156, -4.346, 9.235], [-4.003, -1.608, 9.235], [-8.111, -1.608, 9.235], [-2.958, 1.129, 9.235], [-7.066, 1.129, 9.235], [-2.988, -5.133, 9.55], [-7.095, -5.132, 9.553], [-1.941, -2.394, 9.547], [-6.051, -2.397, 9.548], [-0.897, 0.343, 9.552], [-5.006, 0.345, 9.55], [-2.938, -3.586, 11.142], [-7.047, -3.588, 11.146], [-1.89, -0.844, 11.143], [-6.0, -0.846, 11.143], [-3.982, -6.322, 11.158], [-8.089, -6.32, 11.156], [-4.998, -4.364, 11.481], [-9.114, -4.363, 11.483], [-3.955, -1.629, 11.464], [-8.063, -1.627, 11.467], [-6.049, -7.101, 11.482], [-7.018, 1.106, 11.479], [-4.909, -2.823, 12.94], [-9.021, -2.815, 12.968], [-3.876, -0.104, 12.959], [-7.977, -0.098, 12.938], [-5.954, -5.56, 13.0], [-10.069, -5.578, 12.995], [-2.88, -3.581, 13.402], [-7.021, -3.59, 13.402], [-1.868, -0.862, 13.4], [-5.951, -0.884, 13.404], [-3.956, -6.345, 13.432], [-8.054, -6.315, 13.426], [-10.103, -6.004, 15.58], [-12.105, -7.676, 15.719], [-8.449, -1.945, 15.639], [-10.433, -3.472, 15.889], [-12.406, -5.032, 15.695], [-14.37, -6.733, 15.647], [-10.952, -1.095, 15.8], [-12.924, -2.589, 15.558], [-7.683, -7.014, 15.862], [-9.651, -8.445, 15.824], [-6.107, -2.727, 15.732], [-8.098, -4.498, 15.682], [-8.644, -5.809, 17.796], [-10.63, -7.378, 17.803], [-7.062, -1.683, 17.813], [-8.98, -3.305, 17.824], [-10.996, -4.904, 17.811], [-12.988, -6.469, 17.78], [-9.44, -0.814, 17.79], [-11.46, -2.396, 17.847], [-13.39, -3.97, 17.8], [-8.194, -8.354, 17.849], [-11.824, 0.127, 17.802], [-6.625, -4.205, 17.748], [-7.165, -5.586, 19.852], [-9.144, -7.183, 19.852], [-5.598, -1.48, 19.852], [-7.577, -3.077, 19.852], [-9.556, -4.674, 19.852], [-11.534, -6.27, 19.852], [-7.988, -0.568, 19.852], [-9.967, -2.164, 19.852], [-11.946, -3.761, 19.852], [-13.925, -5.358, 19.852], [-10.379, 0.345, 19.852], [-12.358, -1.252, 19.852], [-10.078, -6.042, 21.908], [-12.057, -7.639, 21.908], [-8.511, -1.936, 21.908], [-10.49, -3.533, 21.908], [-12.468, -5.13, 21.908], [-14.447, -6.726, 21.908], [-10.901, -1.024, 21.908], [-12.88, -2.62, 21.908], [-7.687, -6.954, 21.908], [-9.666, -8.551, 21.908], [-6.12, -2.849, 21.908], [-8.099, -4.445, 21.908]]}, "structure_relaxed_by_DFT": {"cell_angstrom": [[-7.172, 2.737, 0.0], [-3.134, -8.212, 0.0], [0.0, 0.0, 27.408]], "elements": ["N", "N", "N", "N", "N", "N", "Ta", "Ta", "Ta", "Ta", "Ta", "Ta", "N", "N", "N", "N", "N", "N", "Ta", "Ta", "Ta", "Ta", "Ta", "Ta", "N", "N", "N", "N", "N", "N", "Ta", "Ta", "Ta", "Ta", "Ta", "Ta", "N", "N", "N", "N", "N", "N", "Ta", "Ta", "Ta", "Ta", "Ta", "Ta", "N", "N", "N", "N", "N", "N", "Ta", "Ta", "Ta", "Ta", "Ta", "Ta", "Cu", "Cu", "Cu", "Cu", "Cu", "Cu", "Cu", "Cu", "Cu", "Cu", "Cu", "Cu", "Cu", "Cu", "Cu", "Cu", "Cu", "Cu", "Cu", "Cu", "Cu", "Cu", "Cu", "Cu", "Cu", "Cu", "Cu", "Cu", "Cu", "Cu", "Cu", "Cu", "Cu", "Cu", "Cu", "Cu", "Cu", "Cu", "Cu", "Cu", "Cu", "Cu", "Cu", "Cu", "Cu", "Cu", "Cu", "Cu"], "positions_angstrom": [[-4.193, -3.107, 5.5], [-8.302, -3.107, 5.5], [-3.148, -0.37, 5.5], [-7.257, -0.37, 5.5], [-5.238, -5.844, 5.5], [-6.212, 2.368, 5.5], [-1.956, -3.96, 5.764], [-6.065, -3.96, 5.764], [-0.912, -1.223, 5.764], [-5.02, -1.223, 5.764], [-3.001, -6.698, 5.764], [-3.975, 1.514, 5.764], [-3.032, -5.117, 7.324], [-7.14, -5.117, 7.324], [-1.988, -2.38, 7.324], [-6.096, -2.38, 7.324], [-0.943, 0.358, 7.324], [-5.051, 0.358, 7.324], [-4.048, -3.16, 7.636], [-8.156, -3.16, 7.636], [-3.003, -0.423, 7.636], [-7.112, -0.423, 7.636], [-5.093, -5.898, 7.636], [-6.067, 2.314, 7.636], [-5.047, -4.346, 9.235], [-9.156, -4.346, 9.235], [-4.003, -1.608, 9.235], [-8.111, -1.608, 9.235], [-2.958, 1.129, 9.235], [-7.066, 1.129, 9.235], [-2.992, -5.132, 9.549], [-7.1, -5.131, 9.551], [-1.946, -2.393, 9.544], [-6.055, -2.395, 9.545], [-0.903, 0.344, 9.551], [-5.01, 0.344, 9.548], [-2.942, -3.581, 11.137], [-7.051, -3.582, 11.139], [-1.898, -0.844, 11.138], [-6.006, -0.845, 11.137], [-3.99, -6.319, 11.15], [-8.097, -6.317, 11.148], [-5.002, -4.361, 11.466], [-9.117, -4.36, 11.469], [-3.958, -1.628, 11.454], [-8.065, -1.624, 11.456], [-6.053, -7.099, 11.47], [-7.022, 1.108, 11.464], [-4.926, -2.822, 12.916], [-9.041, -2.808, 12.938], [-3.894, -0.095, 12.935], [-7.991, -0.088, 12.916], [-5.984, -5.548, 12.958], [-10.097, -5.566, 12.954], [-2.881, -3.587, 13.389], [-7.026, -3.592, 13.388], [-1.869, -0.859, 13.385], [-5.948, -0.881, 13.39], [-3.967, -6.348, 13.407], [-8.064, -6.306, 13.404], [-10.104, -6.004, 15.543], [-12.105, -7.68, 15.682], [-8.439, -1.946, 15.621], [-10.429, -3.464, 15.85], [-12.405, -5.022, 15.677], [-14.363, -6.725, 15.627], [-10.957, -1.084, 15.773], [-12.922, -2.589, 15.513], [-7.687, -7.016, 15.825], [-9.658, -8.452, 15.792], [-6.1, -2.726, 15.696], [-8.107, -4.505, 15.664], [-8.637, -5.811, 17.766], [-10.624, -7.379, 17.751], [-7.057, -1.69, 17.77], [-8.982, -3.306, 17.776], [-10.989, -4.904, 17.761], [-12.98, -6.472, 17.74], [-9.431, -0.817, 17.746], [-11.455, -2.393, 17.8], [-13.386, -3.972, 17.749], [-8.188, -8.356, 17.794], [-11.824, 0.132, 17.76], [-6.622, -4.212, 17.698], [-7.162, -5.59, 19.792], [-9.141, -7.187, 19.792], [-5.595, -1.484, 19.792], [-7.574, -3.081, 19.792], [-9.553, -4.678, 19.792], [-11.532, -6.274, 19.792], [-7.986, -0.572, 19.792], [-9.965, -2.168, 19.792], [-11.944, -3.765, 19.792], [-13.922, -5.362, 19.792], [-10.377, 0.341, 19.792], [-12.355, -1.256, 19.792], [-10.075, -6.046, 21.848], [-12.054, -7.643, 21.848], [-8.508, -1.94, 21.848], [-10.487, -3.537, 21.848], [-12.466, -5.134, 21.848], [-14.445, -6.73, 21.848], [-10.899, -1.028, 21.848], [-12.878, -2.624, 21.848], [-7.685, -6.958, 21.848], [-9.664, -8.555, 21.848], [-6.118, -2.853, 21.848], [-8.096, -4.449, 21.848]]}, "run_times": ["search of a film's placings with PET-MAD (108 atoms): 50 s on 16 vCPUs (Intel Xeon).", "r²SCAN+rVV10 relaxation of a slab, 5 runs (48 to 108 atoms): 26 to 225 s each on 16 vCPUs (AMD EPYC, Intel Xeon)."]}